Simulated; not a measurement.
{"series": "Core levels of the products of the adsorption of chlorinating gases on hydroxylated wurtzite ZnO(0001), with 5.6 bridging OH per nm²", "what_changes": "the gas", "about": "These values are gathered from the members' own records, and the series may have further members that aren't given here. A pair of members is compared in the methods that have both. The methods disagree on it if two put it in opposite orders, each by more than any stated margin, and it's otherwise too close to tell if one is within that margin. Signs are counted likewise. A percentage is null where the mean size is within the margin. Agreement between methods doesn't show that they're right.", "quantities": [{"quantity": "Cl 2p3/2 binding energy from the clean face's vacuum level, in eV", "methods_and_checks": ["Plane-wave PAW DFT in VASP 6.6.1, as the difference of total energies with and without a core hole, corrected on a surface for the hole's periodic images. Each functional takes the same structure, which r²SCAN+rVV10 in our DFT code relaxed, mostly from a learned potential's proposal. Each element's binding energies are tied to one measured line, so the functionals' agreement on their size shows little, and it's their changes between members that test them. The runs have a frozen core, and on our test molecules r²SCAN's 2p shifts of Al, Si, P and S were on average 6 to 7% larger than all-electron PySCF's, by up to 0.6 eV, and some metals' were off by as large a share or more. A small shift whose initial- and final-state parts nearly cancel can be off by a larger one. A member with unlike atoms of an element gives the sort that its note names. Unless the quantity names an element, that atom can be of another element from one member to the next, as the one that binds comes first. Outside metals each face has its own zero, its vacuum level, so a change of binding energy between faces includes that of their potentials, and spectra wouldn't show it as it stands. Members can differ in their site and coverage, and their own records have the known errors."], "members": [{"member": "HCl", "note": "2p3/2 of Cl, bonded to 2 Zn of the surface; its own record has a doubt; its sort is unchecked against measurements", "r²SCAN": 201.89, "HSE06": 201.87, "PBEsol": 201.92}, {"member": "Cl2", "note": "2p3/2 of Cl, bonded to 2 Zn of the surface; its own record has a doubt; its sort is unchecked against measurements", "r²SCAN": 201.45, "HSE06": 201.39, "PBEsol": 201.54}, {"member": "BCl3", "note": "2p3/2 of Cl, bonded to 2 Zn of the surface; its own record has a doubt; its sort is unchecked against measurements", "r²SCAN": 201.47, "HSE06": 201.38, "PBEsol": 201.53}], "agreement": {"margin": 0.1, "all methods": {"on_each_member's_sign": {"agree": 3, "disagree": 0}, "on_each_pair's_order": {"agree": 2, "disagree": 0, "too_close_to_tell": 1}}, "HSE06 against r²SCAN": {"on_each_member's_sign": {"agree": 3, "disagree": 0}, "on_each_pair's_order": {"agree": 2, "disagree": 0, "too_close_to_tell": 1}, "mean_difference": -0.0567, "mean_absolute_difference_as_percent_of_the_mean_size": 0.0, "mean_absolute_difference_in_changes_between_members_as_percent_of_their_mean_size": 15.9}, "PBEsol against r²SCAN": {"on_each_member's_sign": {"agree": 3, "disagree": 0}, "on_each_pair's_order": {"agree": 2, "disagree": 0, "too_close_to_tell": 1}, "mean_difference": 0.06, "mean_absolute_difference_as_percent_of_the_mean_size": 0.0, "mean_absolute_difference_in_changes_between_members_as_percent_of_their_mean_size": 13.6}}}, {"quantity": "shift of the named atom's line from the free molecule's, in eV", "methods_and_checks": ["Plane-wave PAW DFT in VASP 6.6.1, as the difference of total energies with and without a core hole, corrected on a surface for the hole's periodic images. Each functional takes the same structure, which r²SCAN+rVV10 in our DFT code relaxed, mostly from a learned potential's proposal. Each element's binding energies are tied to one measured line, so the functionals' agreement on their size shows little, and it's their changes between members that test them. The runs have a frozen core, and on our test molecules r²SCAN's 2p shifts of Al, Si, P and S were on average 6 to 7% larger than all-electron PySCF's, by up to 0.6 eV, and some metals' were off by as large a share or more. A small shift whose initial- and final-state parts nearly cancel can be off by a larger one. A member with unlike atoms of an element gives the sort that its note names. Unless the quantity names an element, that atom can be of another element from one member to the next, as the one that binds comes first. Outside metals each face has its own zero, its vacuum level, so a change of binding energy between faces includes that of their potentials, and spectra wouldn't show it as it stands. Members can differ in their site and coverage, and their own records have the known errors."], "members": [{"member": "HCl", "note": "2p3/2 of Cl, bonded to 2 Zn of the surface; counted from free HCl's Cl bonded to H; its own record has a doubt; its sort is unchecked against measurements", "r²SCAN": -5.5, "HSE06": -5.52, "PBEsol": -5.47}, {"member": "Cl2", "note": "2p3/2 of Cl, bonded to 2 Zn of the surface; counted from free Cl2's Cl bonded to Cl; its own record has a doubt; its sort is unchecked against measurements", "r²SCAN": -6.47, "HSE06": -6.51, "PBEsol": -6.36}, {"member": "BCl3", "note": "1s of B in BCl, bonded to Cl, and to 2 O of the surface; counted from free BCl3's B bonded to 3 Cl; its own record has a doubt; its sort is unchecked against measurements", "r²SCAN": -4.17, "HSE06": -4.27, "PBEsol": -4.17}], "agreement": {"margin": 0.1, "all methods": {"on_each_member's_sign": {"agree": 3, "disagree": 0}, "on_each_pair's_order": {"agree": 3, "disagree": 0}}, "HSE06 against r²SCAN": {"on_each_member's_sign": {"agree": 3, "disagree": 0}, "on_each_pair's_order": {"agree": 3, "disagree": 0}, "mean_difference": -0.0533, "mean_absolute_difference_as_percent_of_the_mean_size": 1.0, "mean_absolute_difference_in_changes_between_members_as_percent_of_their_mean_size": 3.5}, "PBEsol against r²SCAN": {"on_each_member's_sign": {"agree": 3, "disagree": 0}, "on_each_pair's_order": {"agree": 3, "disagree": 0}, "mean_difference": 0.0467, "mean_absolute_difference_as_percent_of_the_mean_size": 0.9, "mean_absolute_difference_in_changes_between_members_as_percent_of_their_mean_size": 4.8}}}, {"quantity": "shift from the substrate's own line, of a surface atom that the species has changed, in eV", "methods_and_checks": ["Plane-wave PAW DFT in VASP 6.6.1, as the difference of total energies with and without a core hole, corrected on a surface for the hole's periodic images. Each functional takes the same structure, which r²SCAN+rVV10 in our DFT code relaxed, mostly from a learned potential's proposal. Each element's binding energies are tied to one measured line, so the functionals' agreement on their size shows little, and it's their changes between members that test them. The runs have a frozen core, and on our test molecules r²SCAN's 2p shifts of Al, Si, P and S were on average 6 to 7% larger than all-electron PySCF's, by up to 0.6 eV, and some metals' were off by as large a share or more. A small shift whose initial- and final-state parts nearly cancel can be off by a larger one. A member with unlike atoms of an element gives the sort that its note names. Unless the quantity names an element, that atom can be of another element from one member to the next, as the one that binds comes first. Outside metals each face has its own zero, its vacuum level, so a change of binding energy between faces includes that of their potentials, and spectra wouldn't show it as it stands. Members can differ in their site and coverage, and their own records have the known errors."], "members": [{"member": "HCl", "note": "2p3/2 of surface Zn bonded to 3 O, and to Cl of the species; its own record has a doubt; its sort is unchecked against measurements. Its polar slab has a field that, by a PBEsol test of one ending, lowers the top's lines against the substrate's own by roughly 0.2 eV, which can be most of a shift.", "r²SCAN": 0.51, "HSE06": 0.58, "PBEsol": 0.45}, {"member": "Cl2", "note": "2p3/2 of surface Zn bonded to 4 O, and to Cl of the species; its own record has a doubt; its sort is unchecked against measurements. Its polar slab has a field that, by a PBEsol test of one ending, lowers the top's lines against the substrate's own by roughly 0.2 eV, which can be most of a shift.", "r²SCAN": 0.21, "HSE06": 0.23, "PBEsol": 0.15}, {"member": "BCl3", "note": "2p3/2 of surface Zn bonded to 3 O, and to Cl of the species; its own record has a doubt; its sort is unchecked against measurements. Its polar slab has a field that, by a PBEsol test of one ending, lowers the top's lines against the substrate's own by roughly 0.2 eV, which can be most of a shift.", "r²SCAN": 0.45, "HSE06": 0.48, "PBEsol": 0.4}], "agreement": {"margin": 0.1, "all methods": {"on_each_member's_sign": {"agree": 3, "disagree": 0}, "on_each_pair's_order": {"agree": 2, "disagree": 0, "too_close_to_tell": 1}}, "HSE06 against r²SCAN": {"on_each_member's_sign": {"agree": 3, "disagree": 0}, "on_each_pair's_order": {"agree": 2, "disagree": 0, "too_close_to_tell": 1}, "mean_difference": 0.04, "mean_absolute_difference_as_percent_of_the_mean_size": 10.3, "mean_absolute_difference_in_changes_between_members_as_percent_of_their_mean_size": 16.7}, "PBEsol against r²SCAN": {"on_each_member's_sign": {"agree": 3, "disagree": 0}, "on_each_pair's_order": {"agree": 2, "disagree": 0, "too_close_to_tell": 1}, "mean_difference": -0.0567, "mean_absolute_difference_as_percent_of_the_mean_size": 14.5, "mean_absolute_difference_in_changes_between_members_as_percent_of_their_mean_size": 3.3}}}]}